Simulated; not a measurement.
{"title": "A matched pair for the selective deposition of TiO₂: Ti(NMe₂)₄, with Hacac as the inhibitor, on Ru(0001) and on SiO₂", "precursor": "Ti(NMe₂)₄ [tetrakis(dimethylamido)titanium]", "inhibitor": "Hacac [acetylacetone (enol)]", "co-reactant": "H₂O [water]", "series": ["Selective deposition: each precursor, after Hacac [acetylacetone (enol)], on two surfaces. The first is bare Ru(0001), and the second is amorphous SiO₂ with 4.1 OH per nm²", "Selective deposition: Ti(NMe₂)₄ [tetrakis(dimethylamido)titanium], after each inhibitor, on two surfaces. The first is bare Ru(0001), and the second is amorphous SiO₂ with 4.1 OH per nm²"], "method": "Plane-wave PAW DFT, on periodic slabs. Learned potentials quenched any glass and proposed the poses and paths, and r²SCAN+rVV10 refined the lowest, so it gives the structures, bond lengths and charges. The other functionals' energies are single points on those structures, with hybrids only where the slab has a gap. A lower pose or path may exist, and only a few sorts of first reaction were searched. On a layer those were up to three sorts at what is left of the surface, and one attack on the inhibitor.", "known_errors": "Such calculations failed our test of whether they predict a measured selectivity. A kinetic rule, which we fixed beforehand, turned their energies into a call of growth on one surface, on the other, or with no selectivity. It was right for 22 of 50 published cases (44%), where always saying “no selectivity” is right for 25. Of the 25 selective cases it got 6 and had 3 backwards, and it called 9 of the other 25 selective. Where all the functionals agreed it was right for 19 of 38. On 24 further cases it got 11, as does that same guess. This tests the slabs, the energies and that rule together, and says nothing of any one energy's accuracy. The simpler comparisons of rates that are given here weren't tested themselves, and neither they nor the methods' agreement should be read as a forecast of whether or where a film grows. Each surface is one small, ideal patch, which is taken to stay as it is. A rate is that of the most reactive site that was found, however scarce, so a face with few such sites can seem as reactive as one with many. Steps, grain boundaries, dirt, later reactions, the precursor's decomposition in the gas and the growth of nuclei are left out, so a ratio of first steps' rates isn't a film's selectivity. This method's transition states missed our check against measurements: r²SCAN+rVV10 put 18 of 19, mostly of small molecules on silicon and metals, lower against the gas than experiments do, and was off by 0.38 eV on average (76% of their mean size, or 3.7 decades in a rate at 250 °C), and rev-vdW-DF2 by 0.30 eV (59%). A second check judged r²SCAN+rVV10's mean errors by pass marks that we fixed beforehand. Its measurements are mostly of small molecules, and its desorptions mostly of weakly bound ones, near 200 K. The 55 free-energy barriers to desorption from metals were 22% off, mostly too high, which passes, but is no better than guessing one value for all (rev-vdW-DF2 was 30% off, mostly too low, and misses). Without Au and Ag r²SCAN+rVV10's error is 32%, which would miss. The 31 on bare oxides and graphite were 18% off, which passes (rev-vdW-DF2 was 29% off, and misses). The 20 prefactors of desorption were 1.5 decades off, mostly too high, which only just passes, but is no better than guessing one value for all. The 16 free-energy barriers to a first reaction on metals were 26% off, mostly too low, which misses (rev-vdW-DF2 was 26% off, mostly too low, and misses). The 14 free-energy barriers to a layer's decomposition on metals were 51% off, mostly too high, which misses, and is no better than guessing one value for all (rev-vdW-DF2 was 50% off, and misses). The worst was four times too high, in a perfect layer that left its fragments no free site, and 3 more layers gave no value. The 10 chances that a precursor reacts at a collision were 4.2 decades off, too high in 8, which misses, and is no better than guessing one value for all (rev-vdW-DF2 was 4.0 decades off, too high in 8, and misses). About half of those references are our estimates from the dose that saturates a face, whereas the calculation is for its best site. The 12 chances that H₂ or CH₄ reacts at a collision with a metal were 1.6 decades off, too high in 12, which passes (rev-vdW-DF2 was 1.0 decades off, too high in 10, and passes). The 43 full layers' densities were 27% off, which misses. On metals the outcome was right for 42 of 43 molecules that react on heating, and 18 of 27 that leave whole, which misses. Another 5 of its slowest cases hadn't ended. No rate was checked for a precursor of Mo, Ru or Hf, on a native oxide, or for any precursor on a layer. The SiO₂ slab isn't in its lowest form. The values here count from the slab as it was prepared, unless they say otherwise.", "definitions": "Energies are electronic ones, in eV, with no zero-point term. A binding energy, a top and a reaction energy count from the surface and the molecule apart, and are negative where they lie lower. A reaction's top is its highest saddle, or what stands in for one, and its products may lie higher still. Its barrier is that top above the whole molecule's bound state, as it's given. No barrier was searched between that state and the gas or a path's start, so the desorption barrier is taken as the binding's size. A reaction's values are those of the site where its path was followed, and its product may lie lower at another. A table of the fastest reaction's rates takes each method's own fastest at each temperature. But on a layer each reaction's way in from the gas was followed too, and gives the top where it's the harder step. A layer's loss counts from the intact layer, with any co-reactant apart. It's that of one of the better-held molecules, so a weaker one may go sooner, and the last ones later. A method that has no value for it is given r²SCAN+rVV10's in the fates. Those and the uptakes are a freshly dosed layer's, before any co-reactant. A star marks what is bound to the surface, and ·H a molecule or ligand that has taken up a hydrogen.", "rates": {"about": "Rates are by transition-state theory, from each named method's energies on r²SCAN+rVV10's structures, with a value for each temperature. The spread is the range of the methods' logarithms. rev-vdW-DF2 and optB88-vdW are close kin, so their agreement shows little. Gases are ideal, with their translation, rigid rotation, symmetry number and spin. Calculated vibrations are r²SCAN+rVV10's harmonic ones, of the whole molecule and of the surface's light atoms that it engages. A small imaginary one counts as real, and any under 50 cm⁻¹ is raised to that. Estimated vibrations come from a rule of ours, which turns a gas's rigid motions into soft vibrations and is fitted to calculated ones, so their prefactors are only typical ones. On 919 calculated states, most of them outside that fit, it misses the free energy's thermal part by 12% on average (about 13-fold in a rate at 280 °C), and by far more with bulky ligands, so it's shifted to match a like calculated state where there is one. For a bulky precursor that is bonded or reacting on an insulator's layer, that shift instead comes from fits of ours to how tightly its structure is held, made on about 4,000 calculated states. With each face left out in turn, they miss those states' thermal part by 5% on average (about threefold in a rate at 250 °C). They're less sure in the most crowded states, and at a top that is no saddle. On a conductor's layer the same fits are used, and are less sure, since they were made on insulators. They're corrected there by half of their mean miss on the clean face, for that precursor or else for others. Every site is taken to cover 0.2 nm², to match the calculated one, to ignore its neighbours and to trap each molecule that strikes it while it's empty. Desorption follows from that by detailed balance. “At once” marks a constant over kT/h, about 10¹³ s⁻¹, where this theory fails and no spread is given. A reaction's rate is how fast an unreacted site is converted for good, if that were its only reaction. A product can fall back until its by-product leaves, or until a further step uses it up, which is assumed to take a second. Only the time that a site spends unreacted is counted, so a rate can exceed that step's. A layer's group that leaves as a molecule counts as lost only once it's in the gas. An H atom that splits off an arriving molecule on a metal is assumed not to return. The rate includes the wait for a molecule, so it can't exceed the collisions, and methods that all reach that limit may still differ on the barrier. Tunnelling, other conformers and a weakly bound molecule's free gliding are left out, so the spread isn't the whole error. These are single steps on an ideal face, and not rates of growth.", "celsius": [150, 250, 350], "pressures_Pa": {"precursor": 10, "inhibitor": 100, "co-reactant": 100}}, "surfaces": {"Ru(0001)": {"is": "bare Ru(0001)", "work_function_eV": {"r²SCAN+rVV10": 5.15}}, "SiO₂": {"is": "amorphous SiO₂ with 4.1 OH per nm²", "note": "This is one patch of 1.5 nm² of one glass, whose sites differ from each other and from other patches'. It has strained small rings, and hollows about 5 Å deep.", "slab's_band_edges_from_the_vacuum_eV": {"r²SCAN+rVV10": {"highest_filled": -8.15, "lowest_empty": -1.93}, "HSE06-D3(BJ)": {"highest_filled": -9.09, "lowest_empty": -1.75}}}}, "precursor_on_the_clean_surfaces": {"Ru(0001)": {"cell": "1.01 nm², 64 atoms before the gas, 3×3 k-points and 510 eV", "doubts": ["Some of these results are doubtful; see the notes after them."], "whole_molecule": {"held_by": "3 bonds between its Ti and the face's Ru and 3 bonds between its N and the face's Ru", "shortest_distances_Å": {"its Ti to the face's Ru": 2.76, "its N to the face's Ru": 2.16}, "its_most_stretched_bond": "Ti–N, by 8%", "bader_charge_of_the_bound_molecule_e": -0.11, "binding_energy_eV": {"r²SCAN+rVV10": -3.74, "rev-vdW-DF2": -3.02, "optB88-vdW": -2.98, "spread": "0.76 eV (20%)"}, "vibrations": "calculated", "desorption": {"log10_rate_constant_per_second": {"r²SCAN+rVV10": [-20.6, -12.1, -6.3], "rev-vdW-DF2": [-12.0, -5.1, -0.5], "optB88-vdW": [-11.5, -4.8, -0.2], "spread": [9.1, 7.3, 6.1]}}}, "fastest_reaction_by_r²SCAN+rVV10_at_250_C": {"equation": "Ti(NMe₂)₄ → C₈H₂₃N₄Ti* + H*, by C–H scission", "doubts": ["Some of these results are doubtful; see the notes after them."], "sort": "scission of one of its C–H bonds", "lengths_at_its_top_Å": {"C–H, parting": 1.52}, "bader_charge_of_the_gas's_atoms_at_its_end_e": -0.6, "barrier_eV": {"r²SCAN+rVV10": 0.39, "rev-vdW-DF2": 0.37, "optB88-vdW": 0.45, "spread": "0.08 eV (21%)"}, "top_eV": {"r²SCAN+rVV10": -3.35, "rev-vdW-DF2": -2.65, "optB88-vdW": -2.53, "spread": "0.82 eV (24%)"}, "reaction_energy_eV": {"r²SCAN+rVV10": -4.35, "rev-vdW-DF2": -3.58, "optB88-vdW": -3.42, "spread": "0.93 eV (21%)"}, "vibrations": "calculated", "notes_on_the_results": {"doubts": ["On its path the molecule comes near its periodic image, so the values include that contact."]}}, "other_reactions": [{"equation": "Ti(NMe₂)₄ → Ti(NMe₂)₃* + NMe₂*", "no_result": "DFT followed it, but its top, its product or its rate was unsound, so its values are left out. As calculated it wasn't clearly faster than those that are given, though it might be."}], "notes_on_the_results": {"doubts": ["The bound molecule comes within 3.0 Å of its periodic image, so its energy includes that contact."]}}, "SiO₂": {"cell": "1.45 nm², 101 atoms before the gas, 1×1 k-points and 540 eV", "whole_molecule": {"held_by": "2 hydrogen bonds between its N and the face's H", "shortest_distances_Å": {"its N to the face's H": 1.61}, "bader_charge_of_the_bound_molecule_e": 0.18, "binding_energy_eV": {"r²SCAN+rVV10": -1.29, "rev-vdW-DF2": -1.15, "optB88-vdW": -1.47, "HSE06-D3(BJ)": -1.28, "ωB97M-V": -1.2, "spread": "0.32 eV (25%)"}, "vibrations": "calculated", "desorption": {"log10_rate_constant_per_second": {"r²SCAN+rVV10": [5.9, 8.7, 10.6], "rev-vdW-DF2": [7.6, 10.0, 11.7], "optB88-vdW": [3.8, 7.0, 9.1], "HSE06-D3(BJ)": [6.0, 8.8, 10.6], "ωB97M-V": [7.1, 9.6, 11.3], "spread": [3.8, 3.0, 2.6]}}}, "fastest_reaction_by_r²SCAN+rVV10_at_250_C": {"equation": "O–H* + Ti(NMe₂)₄ → O–Ti(NMe₂)₃* + HNMe₂", "doubts": ["Some of these results are doubtful; see the notes after them."], "sort": "exchange of its NMe₂ with the face's O–H", "lengths_at_its_top_Å": {"O–H, parting": 1.6, "H–N, forming": 1.05, "Ti–O, forming": 2.54}, "barrier_eV": "Its top lies below the bound state that is given.", "top_eV": {"r²SCAN+rVV10": -1.36, "rev-vdW-DF2": -1.2, "optB88-vdW": -1.65, "HSE06-D3(BJ)": -1.33, "ωB97M-V": -1.34, "spread": "0.45 eV (33%)"}, "reaction_energy_with_the_by_product_in_the_gas_eV": {"r²SCAN+rVV10": -1.5, "rev-vdW-DF2": -1.35, "optB88-vdW": -1.66, "HSE06-D3(BJ)": -1.55, "ωB97M-V": -1.51, "spread": "0.31 eV (21%)"}, "desorption_barrier_of_the_by_product_eV": {"r²SCAN+rVV10": 0.34, "rev-vdW-DF2": 0.29, "optB88-vdW": 0.35, "HSE06-D3(BJ)": 0.24, "ωB97M-V": 0.24, "spread": "0.11 eV (32%)"}, "vibrations": "calculated and estimated", "notes_on_the_results": {"doubts": ["Its top has no imaginary vibration among the atoms that were moved, so it's very flat, or needs more of the face to move.", "One of its bonds parts where no saddle was located, so its saddle is that of another stage.", "Its saddle is very loose, or another motion's."]}}}}, "inhibitor_on_the_clean_surfaces": {"Ru(0001)": {"cell": "1.01 nm², 64 atoms before the gas, 3×3 k-points and 540 eV", "whole_molecule": {"held_by": "4 bonds between its C and the face's Ru, 2 bonds between its O and the face's Ru and 1 bond between its H and the face's Ru", "shortest_distances_Å": {"its C to the face's Ru": 2.18, "its O to the face's Ru": 2.11, "its H to the face's Ru": 1.83}, "its_most_stretched_bond": "C–H, by 9%", "bader_charge_of_the_bound_molecule_e": -0.6, "binding_energy_eV": {"r²SCAN+rVV10": -2.17, "rev-vdW-DF2": -1.67, "optB88-vdW": -1.52, "spread": "0.65 eV (30%)"}, "vibrations": "calculated", "desorption": {"log10_prefactor_per_second_at_250_C": 20.0, "log10_rate_constant_per_second": {"r²SCAN+rVV10": [-6.1, -1.1, 2.3], "rev-vdW-DF2": [-0.2, 3.7, 6.3], "optB88-vdW": [1.5, 5.1, 7.5], "spread": [7.6, 6.2, 5.2]}}}, "fastest_reaction_by_r²SCAN+rVV10_at_250_C": {"equation": "Hacac → C₅H₇O₂* + H*, by C–H scission", "doubts": ["Some of these results are doubtful; see the notes after them."], "sort": "scission of one of its C–H bonds", "lengths_at_its_top_Å": {"C–H, parting": 1.39}, "bader_charge_of_the_gas's_atoms_at_its_end_e": -1.01, "barrier_eV": {"r²SCAN+rVV10": 0.03, "rev-vdW-DF2": 0.03, "optB88-vdW": 0.06, "spread": "0.03 eV"}, "vibrations": "calculated", "notes_on_the_results": {"doubts": ["Its reaction energy is that of a lower form of the product, to which no way was calculated."]}}, "log10_rate_of_the_fastest_reaction_per_site_per_second": {"r²SCAN+rVV10": [5.4, 5.4, 5.3], "rev-vdW-DF2": [5.4, 5.4, 5.3], "optB88-vdW": [5.4, 5.4, 5.3], "spread": [0.0, 0.0, 0.0]}, "other_reactions": [{"equation": "Hacac → acac* + H*, by O–H scission", "doubts": ["Some of these results are doubtful; see the notes after them."], "notes_on_the_results": {"doubts": ["Its reaction energy is that of a lower form of the product, to which no way was calculated."]}}]}, "SiO₂": {"cell": "1.45 nm², 101 atoms before the gas, 1×1 k-points and 540 eV", "whole_molecule": {"held_by": "1 hydrogen bond between its O and the face's H", "shortest_distances_Å": {"its O to the face's H": 1.67}, "bader_charge_of_the_bound_molecule_e": 0.05, "binding_energy_eV": {"r²SCAN+rVV10": -1.15, "rev-vdW-DF2": -1.07, "optB88-vdW": -1.32, "HSE06-D3(BJ)": -1.18, "ωB97M-V": -1.15, "spread": "0.25 eV (22%)"}, "vibrations": "calculated", "desorption": {"log10_prefactor_per_second_at_250_C": 18.1, "log10_rate_constant_per_second": {"r²SCAN+rVV10": [5.5, 7.9, 9.5], "rev-vdW-DF2": [6.5, 8.7, 10.2], "optB88-vdW": [3.5, 6.3, 8.2], "HSE06-D3(BJ)": [5.1, 7.6, 9.3], "ωB97M-V": [5.5, 7.9, 9.6], "spread": [3.0, 2.4, 2.0]}}}, "fastest_reaction_by_r²SCAN+rVV10_at_250_C": {"equation": "OH* + Hacac → acac* + H₂O", "doubts": ["Some of these results are doubtful; see the notes after them."], "sort": "condensation of its O–H with the face's O–H group", "lengths_at_its_top_Å": {"O–H, parting": 1.37, "Si–O, parting": 1.82, "H–O, forming": 1.07, "Si–O, forming": 1.77}, "barrier_eV": {"r²SCAN+rVV10": 1.35, "rev-vdW-DF2": 1.36, "optB88-vdW": 1.5, "HSE06-D3(BJ)": 1.45, "ωB97M-V": 1.43, "spread": "0.15 eV (11%)"}, "desorption_barrier_of_the_by_product_eV": {"r²SCAN+rVV10": 0.53, "rev-vdW-DF2": 0.36, "optB88-vdW": 0.45, "HSE06-D3(BJ)": 0.33, "ωB97M-V": 0.49, "spread": "0.20 eV (38%)"}, "vibrations": "calculated", "log10_prefactor_per_second_at_250_C": 11.8, "notes_on_the_results": {"doubts": ["A stretch of its way has no located saddle, and a higher one may lie there."]}}, "log10_rate_of_the_fastest_reaction_per_site_per_second": {"r²SCAN+rVV10": [-4.3, -3.6, -3.2], "rev-vdW-DF2": [-5.4, -4.6, -4.0], "optB88-vdW": [-4.3, -3.5, -3.0], "HSE06-D3(BJ)": [-4.3, -4.2, -3.7], "ωB97M-V": [-4.2, -4.0, -3.8], "spread": [1.2, 1.1, 1.0]}, "other_reactions": [{"equation": "Hacac → acac* + H*, by O–H scission, opening one of the face's Si–O bonds", "notes_on_the_results": {"doubts": ["At 250 °C its product mostly falls back."]}}]}}, "inhibitor_layers": {"Ru(0001)": {"form": "a layer of C₅H₇O₂ from Hacac, held by C–Ru and O–Ru bonds (Hacac → C₅H₇O₂* + ½ H₂)", "molecules_in_the_cell": 4, "molecules_per_nm2": 2.5, "height_Å": 4.5, "bonds_to_the_face": {"C–Ru": {"for_each_molecule": 3.0, "mean_Å": 2.25}, "O–Ru": {"for_each_molecule": 1.8, "mean_Å": 2.17}}, "share_of_the_face_hidden_from_above": 0.89, "widest_opening_from_above_Å": 1.5, "widest_opening_with_one_missing_Å": 3.9, "energy_of_adding_the_first_eV": {"r²SCAN+rVV10": -2.35, "rev-vdW-DF2": -1.91, "optB88-vdW": -1.8, "spread": "0.55 eV (23%)"}, "loss_by_H₂O": {"equation": "C₅H₇O₂* + H₂O → Hacac + OH*", "doubts": ["Some of these results are doubtful; see the notes after them."], "top_eV": {"r²SCAN+rVV10": 0.2, "rev-vdW-DF2": 0.28, "optB88-vdW": 0.21, "spread": "0.08 eV (40%)"}, "note": "In r²SCAN+rVV10 its top is crossed far faster than this, and the rate is set by the escape of what leaves.", "reaction_energy_with_the_by_product_adsorbed_eV": {"r²SCAN+rVV10": -0.28, "rev-vdW-DF2": -0.18, "optB88-vdW": -0.32, "spread": "0.14 eV (50%)"}, "reaction_energy_with_the_by_product_in_the_gas_eV": {"r²SCAN+rVV10": 1.2, "rev-vdW-DF2": 0.88, "optB88-vdW": 0.81, "spread": "0.39 eV (32%)"}, "vibrations": "calculated", "log10_rate_per_molecule_per_second": {"r²SCAN+rVV10": [-5.2, -2.4, -0.5], "rev-vdW-DF2": [-1.6, -0.6, -0.2], "optB88-vdW": [-0.7, 0.1, 0.3], "spread": [4.5, 2.5, 0.8]}, "notes_on_the_results": {"doubts": ["A stretch of its way has no located saddle, and a higher one may lie there.", "The layer is crowded, in that its weakest molecule gains 1.2 eV less than a lone one in r²SCAN+rVV10. Any one molecule's loss can relieve that, so a fast loss may only thin the layer."]}}}, "SiO₂": {"doubts": ["Some of these results are doubtful; see the notes after them."], "molecules_in_the_cell": 1, "molecules_per_nm2": 0.7, "height_Å": 4.3, "bonds_to_the_face": {"O–Si": {"for_each_molecule": 2.0, "mean_Å": 1.82}}, "hydrogen_bonds": {"the face's O–H to its O": {"for_each_molecule": 1.0, "mean_Å": 1.97}}, "share_of_the_face_hidden_from_above": 0.24, "widest_opening_from_above_Å": 8.0, "face's_protons_left_in_the_cell": {"O–H": 7}, "energy_of_adding_the_first_eV": {"r²SCAN+rVV10": -1.19, "rev-vdW-DF2": -1.0, "optB88-vdW": -1.19, "HSE06-D3(BJ)": -1.16, "ωB97M-V": -1.25, "spread": "0.25 eV (21%)"}, "notes_on_the_results": {"doubts": ["By r²SCAN+rVV10 this form wouldn't be taken up in 100 s at 100 Pa and then stay for a second, between 100 and 300 °C, so the layer may not form.", "The layer that we call full hides 24% of the face, not counting the face's own groups, and has an opening 8.0 Å wide. One more molecule can be added, and only our criterion on its energy stops the layer there."]}}}, "precursor_on_a_full_layer": {"Ru(0001)": {"cell": "1.57 nm², with 156 atoms in the slab and its layer, 2×2 k-points and a cutoff of 540 eV", "whole_molecule": {"held_by": "no bond or hydrogen bond, going by distances", "shortest_distances_Å": {"its H to an inhibitor's O": 2.41}, "height_of_its_Ti_above_the_undisturbed_layer's_highest_heavy_atom_Å": 0.4, "bader_charge_of_the_bound_molecule_e": 0.01, "binding_energy_eV": {"r²SCAN+rVV10": -0.92, "rev-vdW-DF2": -0.78, "optB88-vdW": -1.12, "spread": "0.34 eV (37%)"}, "vibrations": "estimated", "desorption": {"log10_prefactor_per_second_at_250_C": 18.8, "log10_rate_constant_per_second": {"r²SCAN+rVV10": [9.2, 11.1, 12.3], "rev-vdW-DF2": [10.8, 12.4, "at once"], "optB88-vdW": [6.9, 9.2, 10.7], "spread": [3.9, 3.2, null]}}}, "fastest_reaction_by_r²SCAN+rVV10_at_250_C": {"equation": "[C₅H₆O₂]H* + Ti(NMe₂)₄ → [C₅H₆O₂]Ti(NMe₂)₃* + HNMe₂, where the inhibitor's group is in square brackets", "sort": "an attack at the inhibitor's own O–H", "lengths_at_its_top_Å": {"O–H, parting": 1.2, "H–N, forming": 1.34, "Ti–O, forming": 3.75}, "barrier_eV": {"r²SCAN+rVV10": 0.58, "rev-vdW-DF2": 0.65, "optB88-vdW": 0.7, "spread": "0.12 eV (21%)"}, "top_eV": {"r²SCAN+rVV10": -0.34, "rev-vdW-DF2": -0.13, "optB88-vdW": -0.42, "spread": "0.29 eV (85%)"}, "reaction_energy_with_the_by_product_in_the_gas_eV": {"r²SCAN+rVV10": -0.48, "rev-vdW-DF2": -0.36, "optB88-vdW": -0.74, "spread": "0.38 eV (79%)"}, "desorption_barrier_of_the_by_product_eV": {"r²SCAN+rVV10": 0.35, "rev-vdW-DF2": 0.31, "optB88-vdW": 0.39, "spread": "0.08 eV (23%)"}, "vibrations": "estimated", "log10_prefactor_per_second_at_250_C": 10.6}, "log10_rate_of_the_fastest_reaction_per_site_per_second": {"r²SCAN+rVV10": [0.8, -0.2, -0.8], "rev-vdW-DF2": [-1.7, -2.2, -2.5], "optB88-vdW": [1.7, 0.6, -0.2], "spread": [3.4, 2.8, 2.3]}, "other_reactions": [{"equation": "Ti(NMe₂)₄ → C₈H₂₃N₄Ti* + H*, by C–H scission", "doubts": ["Some of these results are doubtful; see the notes after them."], "r²SCAN+rVV10": {"top_eV": 0.56, "reaction_energy_eV": 0.13}, "notes_on_the_results": {"doubts": ["Its product has a TiC₈H₂₃N₄ with no bond to the face or the layer. Whether that would stay wasn't calculated.", "The search moved inhibitors by up to 3.5 Å across the face, and the energies include that. No barrier to those moves was calculated, so the layer may block more than this shows."]}}]}, "SiO₂": "It wasn't calculated, since this layer isn't shown to stay at any of these temperatures, by any of the methods."}, "precursor_on_a_layer_with_one_molecule_missing": {"Ru(0001)": {"cell": "1.57 nm², with 142 atoms in the slab and its layer, 2×2 k-points and a cutoff of 540 eV", "whole_molecule": {"held_by": "no bond or hydrogen bond, going by distances", "shortest_distances_Å": {"its H to the face's Ru": 2.37}, "height_of_its_Ti_above_the_undisturbed_layer's_highest_heavy_atom_Å": 2.6, "bader_charge_of_the_bound_molecule_e": 0.02, "binding_energy_eV": {"r²SCAN+rVV10": -1.0, "rev-vdW-DF2": -0.77, "optB88-vdW": -1.07, "spread": "0.30 eV (30%)"}, "vibrations": "estimated", "desorption": {"log10_prefactor_per_second_at_250_C": 18.8, "log10_rate_constant_per_second": {"r²SCAN+rVV10": [8.3, 10.3, 11.7], "rev-vdW-DF2": [11.0, 12.5, "at once"], "optB88-vdW": [7.4, 9.6, 11.1], "spread": [3.6, 2.9, null]}}}, "fastest_reaction_by_r²SCAN+rVV10_at_250_C": {"equation": "[C₅H₆O₂]H* + Ti(NMe₂)₄ → [C₅H₆O₂]Ti(NMe₂)₃* + HNMe₂, where the inhibitor's group is in square brackets", "sort": "an attack at the inhibitor's own O–H", "lengths_at_its_top_Å": {"O–H, parting": 2.13, "H–N, forming": 1.04, "Ti–O, forming": 2.94}, "barrier_eV": "Its top lies below the bound state that is given.", "top_eV": {"r²SCAN+rVV10": -1.06, "rev-vdW-DF2": -0.8, "optB88-vdW": -1.15, "spread": "0.35 eV (33%)"}, "reaction_energy_with_the_by_product_in_the_gas_eV": {"r²SCAN+rVV10": -1.32, "rev-vdW-DF2": -1.01, "optB88-vdW": -1.24, "spread": "0.31 eV (23%)"}, "vibrations": "estimated", "log10_prefactor_per_second_at_250_C": 10.1}, "log10_rate_of_the_fastest_reaction_per_site_per_second": {"r²SCAN+rVV10": [4.2, 4.1, 3.1], "rev-vdW-DF2": [3.7, 2.2, 1.1], "optB88-vdW": [4.2, 4.2, 3.7], "spread": [0.5, 2.0, 2.6]}, "other_reactions": [{"equation": "Ti(NMe₂)₄ → C₈H₂₃N₄Ti* + H*, by C–H scission", "r²SCAN+rVV10": {"top_eV": -0.47, "reaction_energy_eV": -1.07}}]}, "SiO₂": "It wasn't calculated, since this layer isn't shown to stay at any of these temperatures, by any of the methods."}, "comparison": {"about": "These are calculated steps on ideal slabs, and no forecast of whether or where a film grows, even where the methods agree. A rule that we built on such steps called 22 of 50 published cases of selective deposition rightly (44%), where always saying “no selectivity” gets 25. What follows comes from the same states as the rates above. The precursor's uptake is how often an empty site gains it for at least a second. Where the bound molecule stays that long, every collision is assumed to count, less any that a calculated saddle before that state turns back. Otherwise it's the collisions times the chance of its likeliest reaction that leaves its central atom there. It has a range where a product can fall back or carry that atom off, or where the whole molecule, if it ignored its neighbours, would fill most sites but leaves within a second, as the further step that uses that state up takes a second or no time. Where r²SCAN+rVV10 has a by-product leave within that second, its calculated exit is the further step, and gives no range. By our own criterion the inhibitor stays where a lone molecule takes the layer's form within 100 s at 100 Pa, and then can't return to the gas within a second. A form that loses an H to a metal, or an acidic one to a bare metallic nitride's N or a metal's adsorbed O (whose hop to the metal is assumed), stays instead unless it's over 0.2 eV uphill in free energy, with that H adsorbed or gone as H₂ at 0.1 Pa, and always where we lack the H's energy. The layer is then taken to be complete, unless heat removes one of its molecules, or takes one over the top of a scission on a metal (other than a β hydrogen's), within a second, which may only thin it, and the precursor then has no rate. Nor has it where a form that wouldn't last crosses such a top, or loses one of two fragments other than H, sooner than it returns to the gas. Otherwise, where no form stays the surface is taken to be clean, though a few molecules may still break there, and where only another form does, whose layer wasn't calculated, the precursor has no rate. A layer is full by our own cut-off on what a further molecule gains, and a missing molecule's site is as it was before the inhibitor came. Further bonds, cross-links and reactions of a molecule's leftover ligands are left out, and only a few sorts of loss were searched. A form that has given off a by-product is assumed not to return, though on a hydroxylated oxide it might, by taking a neighbouring OH's proton.", "the_inhibitor's_fate": {"Ru(0001)": {"note": "These leave out its decomposition, which has no calculated rate.", "r²SCAN+rVV10": ["stays unless it decomposes", "stays unless it decomposes", "stays unless it decomposes"], "rev-vdW-DF2": ["stays unless it decomposes", "stays unless it decomposes", "stays but may not fill its layer"], "optB88-vdW": ["stays unless it decomposes", "stays unless it decomposes", "stays but may not fill its layer"]}, "SiO₂": {"r²SCAN+rVV10": ["reacts too slowly to stay", "doesn't stay", "doesn't stay"], "rev-vdW-DF2": ["reacts too slowly to stay", "doesn't stay", "doesn't stay"], "optB88-vdW": ["reacts too slowly to stay", "doesn't stay", "doesn't stay"], "HSE06-D3(BJ)": ["reacts too slowly to stay", "doesn't stay", "doesn't stay"], "ωB97M-V": ["reacts too slowly to stay", "reacts too slowly to stay", "doesn't stay"]}}, "log10_of_the_precursor's_uptake_on_Ru(0001)_over_that_on_SiO₂": {"without the inhibitor": {"r²SCAN+rVV10": [0.0, 0.0, 0.6], "rev-vdW-DF2": [0.0, 0.4, 1.8], "optB88-vdW": [0.0, 0.0, 0.0], "spread": [0.0, 0.4, 1.8]}}, "at_250_C": {"the inhibitor": "By r²SCAN+rVV10, on Ru(0001) the inhibitor stays unless it decomposes, and on SiO₂ it doesn't stay. On Ru(0001) H₂O removes a better-held molecule of the layer in very roughly 10^2 s (C₅H₇O₂* + H₂O → Hacac + OH*, +1.2 eV), which may only thin it, as it's crowded. What that leaves can differ from the calculated gap. On Ru(0001) no rate is given for the layer's loss by heat. On SiO₂ the inhibitor would react in about 10^3.6 s, so a longer dose or a slightly lower barrier would leave some of it.", "without the inhibitor": "By r²SCAN+rVV10, on Ru(0001) the precursor binds by 3.7 eV and stays, and is assumed to be taken up at every collision, which is an upper limit, as any barrier on its way in is left out. On SiO₂ the precursor is taken up by reacting (O–H* + Ti(NMe₂)₄ → O–Ti(NMe₂)₃* + HNMe₂), at about 10^4 s⁻¹. On SiO₂ part of that reaction's way has no calculated top, so the rate may be too high. Its calculated uptake is within tenfold on the two by all 3 methods. It's over 1 s⁻¹ on both by all 3 methods."}}, "run_times": {"about": "Measured hours of all the calculations that this pair draws on, most of which other records share. A card is a GPU.", "programs": ["dft", "dft", "PET-MAD-S 1.6.0", "dft-python", "simple-dftd3 1.7"], "r²SCAN+rVV10": {"core_hours": 1791.37}, "rev-vdW-DF2": {"core_hours": 215.43}, "optB88-vdW": {"core_hours": 238.55}, "HSE06-D3(BJ)": {"core_hours": 2.11, "card_hours": 0.08}, "ωB97M-V": {"core_hours": 5.04, "card_hours": 0.17}, "searches, and other runs": {"core_hours": 595.73, "card_hours": 0.3}}}